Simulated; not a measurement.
{"step": "(Cp)* → cyclo[CCHCHCHCH]* + H*", "abbreviations": {"Cp": "cyclopentadienyl, C5H5"}, "face": "Mo(110)", "about": "Part of a network of reactions for the thermal atomic layer deposition of Mo on itself. The slab was cut from the crystal at rev-vdW-DF2's lattice (a = 3.149 Å), and is 6.7 Å thick, with its lowest 50% of atoms held. In rev-vdW-DF2's tests of this slab with Cl, CO and an adatom, a finer k-mesh than the energies' moved an energy of adsorption by up to 0.03 eV (1.5%), a wider cell (where the site was the same) by 0.02 eV (0.8%), and more held layers by 0.02 eV (0.9%), where the percentages are of those energies' mean size. ", "method": "Plane-wave PAW DFT in our DFT code. rev-vdW-DF2 made the structures and vibrations, from starts that learned potentials proposed, and r²SCAN+rVV10, optB88-vdW and RPBE are single points on those structures. optB88-vdW is close kin to rev-vdW-DF2, so their agreement shows little, and RPBE has no dispersion, so it binds large fragments too weakly. A star marks what is adsorbed. Each fragment is alone in its cell on a clean face, where a film that grows is crowded and rough. Energies are electronic, with no zero-point energy unless they say so. The slab is Mo64, with its lowest 32 atoms held, in a cell of 1.12 nm² by 22.5 Å, with a dipole correction. Its k-mesh is 2×2 shifted for structures and 3×3 for energies, which are extrapolated from a Gaussian smearing of 0.2 eV. Each energy had a search for lower electronic states. rev-vdW-DF2's also tested for a magnet, and the other methods have spin only where it found one. Wavenumbers are with the slab held still, so by the reduced mass the stretch of a bond to one of its atoms is too low, by up to about half where that atom is much the lighter. Reactants and products are each at their lowest found, and apart, from runs that aren't among those timed here. Atoms count as bonded within 1.22 times the sum of their covalent radii plus 0.1 Å, and hollows of different stacking aren't told apart.", "search": "The learned potential PET-MAD began 18 scans and 40 guesses with the bonds half made, and refined the lowest, which it also tried at 24 other places. Another learned potential climbed from 32 copies of the lowest tops. DFT tried 3 of the lowest paths, and a lower one may exist. Moves between sites and conformers are taken to be faster than the step. One calculator jumped between all these structures, which is the likely cause of any warning on its trajectory's energy.", "known_errors": ["Against 15 barriers of small molecules on Ru, Rh, Ir and NiAl, derived from measurements (three are those of functionals that match molecular beams, one of them RPBE), the mean absolute error was 0.41 eV (46% of the mean size) in rev-vdW-DF2, 0.50 (55%) in r²SCAN+rVV10, 0.35 (39%) in optB88-vdW and 0.16 (18%) in RPBE. On average rev-vdW-DF2 put the 7 from the gas 0.56 eV (77%) too low, the 5 splittings on the surface 0.29 eV (31%) too low and the 3 recombinations 0.28 eV (22%) too high. In rev-vdW-DF2, 29 differences between them of over 0.2 eV (0.87 on average) were 58% off, and 86% had the right sign. So rev-vdW-DF2 missed our pass mark (0.2 eV and 25%, with differences under 50% off and 85% right in sign). RPBE met it. Trends between faces are barely tested. No measured case had a halogen, a precursor or a large ligand, or was on Mo or a silicide.", "A random 162 steps were searched again on PET-MAD alone, about three times as hard and from another seed. In rev-vdW-DF2 its top was over 0.1 eV lower (about 14% of a typical barrier) in 24, and that much higher in 11. Only 10 of the lower ones were converged saddles that lead to the products, and those were at most 0.5 eV lower.", "As a test of the program alone, VASP made r²SCAN+rVV10 single points on the same structures for 1099 steps of smaller fragments without spin. Its barriers differed from our DFT code's by a mean 0.004 eV (0.6% of their mean size), and by at most 0.03."], "outcome": "The top is a saddle that was converged on DFT's forces, with a negative curvature along its mode. DFT relaxations from its two sides gave the structures before and after it. Those could stop at 0.05 eV/Å, so either may be a shelf and no true minimum.", "top_above_the_reactants_eV": {"rev-vdW-DF2": 0.75, "r²SCAN+rVV10": 0.75, "optB88-vdW": 0.8, "RPBE": 0.78, "range": "0.05 eV, 6% of their mean size (0.05 eV without RPBE)"}, "reaction_energy_eV": {"rev-vdW-DF2": -0.31, "r²SCAN+rVV10": -0.41, "optB88-vdW": -0.29, "RPBE": -0.27, "range": "0.14 eV, 44% of their mean size (0.12 eV without RPBE)", "signs": "agree"}, "rates": {"about": "By transition-state theory, at kT/h over the highest in free energy of the top and the two sides, with no tunnelling, diffusion or count of equivalent paths. Where two fragments meet, a constant is per site, and is to be multiplied by both coverages. The adsorbate's atoms vibrate harmonically on a rigid slab, with imaginary modes and those under 50 cm⁻¹ raised to that, which understates the entropy of what is loosely bound.", "°C": [200, 300, 400], "forward": {"rev-vdW-DF2_zero_point_change_to_the_top_eV": -0.14, "rev-vdW-DF2_prefactor_over_the_top_at_300_°C_per_s": "5.3e+12", "log10_rate_constant_per_s": {"rev-vdW-DF2": [6.2, 7.3, 8.2], "r²SCAN+rVV10": [6.2, 7.4, 8.2], "optB88-vdW": [5.7, 6.9, 7.8], "RPBE": [5.9, 7.1, 8.0], "range": [0.5, 0.5, 0.4], "range_without_RPBE": [0.5, 0.5, 0.4]}}, "backward": {"rev-vdW-DF2_zero_point_change_to_the_top_eV": -0.03, "rev-vdW-DF2_prefactor_over_the_top_at_300_°C_per_s": "8.1e+12", "log10_rate_constant_per_s": {"rev-vdW-DF2": [1.9, 3.9, 5.3], "r²SCAN+rVV10": [0.9, 3.0, 4.5], "optB88-vdW": [1.6, 3.6, 5.0], "RPBE": [2.0, 3.9, 5.3], "range": [1.1, 0.9, 0.8], "range_without_RPBE": [1.0, 0.9, 0.8]}}}, "in_rev-vdW-DF2": {"apart": {"(Cp)*": "C to 2 Mo (×4); C to 1 Mo", "cyclo[CCHCHCHCH]*": "C to 2 Mo (×3); C to 1 Mo (×2)", "H*": "H to 3 Mo"}, "along_the_path": {"before": {"eV_against_the_top_on_the_structures_mesh": -0.53, "parting_C9–H10_Å": 1.11, "bonded": "C to 2 Mo (×3); C to 1 Mo (×2)"}, "top": {"eV_against_the_top_on_the_structures_mesh": 0.0, "parting_C9–H10_Å": 1.51, "bonded": "C to 2 Mo (×3); C to 1 Mo (×2); H to 1 Mo"}, "after": {"eV_against_the_top_on_the_structures_mesh": -1.05, "parting_C9–H10_Å": 3.12, "bonded": "C to 2 Mo (×3); C to 1 Mo (×2); H to 1 Mo; H to 3 Mo"}}, "at_the_top": {"bonds_to_the_slab_Å": {"C1–Mo(s)": [2.28, 2.49], "C3–Mo(s)": [2.32], "C5–Mo(s)": [2.33], "C7–Mo(s)": [2.32, 2.47], "C9–Mo(s)": [2.17, 2.31], "H10–Mo(s)": [1.84]}, "own_bonds_Å": {"C1–C3": 1.44, "C3–C5": 1.43, "C5–C7": 1.44, "C1–C9": 1.46, "C7–C9": 1.44}, "bader_charge_e": -0.95, "bader_charges_e": {"C1": -0.24, "C3": -0.13, "C5": -0.13, "C7": -0.24, "C9": -0.33}, "work_function_eV": {"clean": 4.84, "with_it": 4.21}, "d_band_centre_of_the_bonded_atoms_when_clean_eV": -0.21, "largest_move_of_a_slab_atom_Å": 0.39, "wavenumbers_cm-1": "1122i 132 150 182 299 321 377 557 579 614 772 784 794 819 854 876 945 998 1027 1051 1101 1233 1277 1327 1349 1557 2760 2780 3113 3125", "structure_Å": "C1 0.00 0.00 2.09; H2 -1.09 0.23 2.18; C3 1.05 0.86 2.58; H4 0.91 1.87 2.97; C5 2.26 0.12 2.58; H6 3.23 0.45 2.96; C7 1.96 -1.21 2.11; H8 2.67 -2.07 2.18; C9 0.56 -1.32 1.79; H10 0.19 -2.78 1.75; Mo(s) -1.30 0.40 0.00; Mo(s) 1.49 0.27 0.38; Mo(s) 2.58 -2.31 -0.02; Mo(s) -0.32 -2.29 0.06"}}, "run_times": ["a search for a fragment's poses with the learned potential PET-MAD (74 atoms): 273 s on 16 vCPUs (AMD EPYC).", "a search for a step's saddles with the learned potential PET-MAD (74 atoms): 468 s on 16 vCPUs (AMD EPYC).", "rev-vdW-DF2 search for a saddle and its ends in our DFT code, with the learned potential PET-MAD choosing the steps (74 atoms): 692 s on 16 vCPUs (AMD EPYC).", "rev-vdW-DF2 relaxation of a slab in our DFT code (64 atoms): 29 s on 16 vCPUs (AMD EPYC).", "rev-vdW-DF2 single point on a slab in our DFT code, with a search for lower electronic states, 3 runs (64 to 74 atoms): 19 to 393 s each on 16 vCPUs (AMD EPYC).", "r²SCAN+rVV10 single point on a slab in our DFT code, with a search for lower electronic states, 2 runs (64 to 74 atoms): 123 to 126 s each on 16 vCPUs (AMD EPYC).", "optB88-vdW single point on a slab in our DFT code, with a search for lower electronic states, 2 runs (64 to 74 atoms): 37 to 56 s each on 16 vCPUs (AMD EPYC).", "RPBE single point on a slab in our DFT code, with a search for lower electronic states, 2 runs (64 to 74 atoms): 32 to 60 s each on 16 vCPUs (AMD EPYC, Intel Xeon).", "searches for saddles and their ends with a learned potential, and not DFT (74 atoms): 12 s on one shared H100.", "rev-vdW-DF2 force constants of an adsorbate by finite differences in our DFT code, 2 runs (74 atoms): 401 to 429 s each on 16 vCPUs (AMD EPYC)."]}